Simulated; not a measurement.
{"formula": "Sr2CaMoO6", "space_group": "Pmmn", "property": "surface energy and band edges", "of": {"face": "(1 0 0)", "terminations": ["2 O, with Sr2CaMoO2 at 1.44 Å beneath it as cut", "O, with O at 0.23 Å beneath it as cut"]}, "method": {"name": "r²SCAN on a slab, with HSE06 for the band edges that are marked so", "program": "dft", "known_error": "In our tests on ten faces, ionisation energies were on average 0.4 eV off in HSE06 and 0.8 in r²SCAN, and up to 1.1 and 1.7 too low (MgO), and seven faces' affinities 0.3 and 0.4 eV off on average, and up to 0.9 and 1.2; the surface energy is untested."}, "notes": ["The band edges are the crystal's own, and leave out the face's states in the gap, which either side may hold.", "The cut isn't flat, but goes round some atoms.", "The cut breaks 20.2 Sr–O (2.78 to 2.88 Å), 4.0 Ca–O (2.25 Å) and 4.0 Mo–O (1.86 to 1.97 Å) bonds per nm², besides 4.0 Sr–O (3.34 Å) contacts, for the two new faces together.", "The slab's two sides differ, so its energy and stress are their means, and any pair of numbers is in the order of the terminations.", "The slab is bare and stoichiometric. A learned potential (PET-OMat) chose its cut and starting positions, from which r²SCAN relaxed it, with its middle held. A reconstruction may have been missed.", "The remaining notes are on the crystal's structure and ground state.", "A real form can lie above another if it is made at high pressure or temperature. DFT can also misrank two forms, as r²SCAN puts rutile above anatase, and hcp Co above bcc.", "The gap in r²SCAN is typically 20 to 30% too narrow, by our tests."], "caution": "Some of these results are doubtful; see the notes after them.", "values": {"mean_surface_energy_J_per_m2": null, "ionisation_energy_eV": [6.11, 6.11], "electron_affinity_eV": [3.69, 3.69], "ionisation_energy_hse06_eV": [6.84, 6.82], "electron_affinity_hse06_eV": [3.44, 3.43], "filled_surface_states_above_valence_top_eV": 0.85, "mean_tensile_surface_stress_averaged_over_directions_N_per_m": 3.1, "outer_atoms_move_out_from_slab_middle_A": [{"O": {"least": -0.73, "greatest": -0.48}}, {"O": -0.52}]}, "structure": {"origin_choice": 2, "cell": {"a": 5.759, "b": 8.22, "c": 6.008}, "sites": [["Sr", "4e", 0.25, 0.0132, 0.2032], ["Ca", "2a", 0.25, 0.25, 0.7278], ["Mo", "2b", 0.25, 0.75, 0.7586], ["O", "4e", 0.25, 0.5188, 0.7787], ["O", "4f", 0.5058, 0.25, 0.4444], ["O", "4f", 0.5202, 0.25, 0.9977]], "relaxed_in": "r²SCAN", "starting_structure": "a calculated one from the Materials Project", "slab": {"atoms": 60, "thickness_A": 17.3, "surface_cell": {"a": 6.01, "b": 8.22, "gamma": 90.0}}}, "ground_state": {"method": "r²SCAN", "program": "dft", "energy_above_hull_meV_per_atom": 63, "magnetic_order": "none"}, "notes_on_the_results": {"notes": ["Relaxed in a learned potential, the crystal would itself distort in this face's cell. That may have lowered the surface energy by up to 0.31 J/m², so it isn't given as a value. The slab's free planes may have distorted too, so its other values are less sure.", "Relaxing moves O atoms by up to 1.1 Å, so the values are of a face that has rearranged, and may no longer end as it was cut.", "The surface energy isn't converged with thickness: a thinner slab gives 0.94 J/m².", "Another cut of this face, which the learned potential puts about as low or lower, wasn't calculated to the end or failed a check.", "The remaining notes are on the crystal's structure and ground state.", "The crystal's relaxation began in space group Pmm2 with 20 atoms in the primitive cell, and ended within 0.03 Å of the higher symmetry of space group Pmmn.", "The crystal lies 63 meV per atom above another structure of this formula, a measured one (COD 1536764) in space group P2_1/c."]}, "run_times": {"this_property": ["The learned potential PET-OMat, first guess at the structure, which DFT may not use (20 atoms): 10 s on 4 vCPUs (AMD EPYC).", "The learned potential PET-OMat, screening and relaxations of candidate slabs, 3 runs (at most 128 atoms): from 91 s (1 face) to 14 min (12 faces) on 16 vCPUs (AMD EPYC), summing to 20 min.", "r²SCAN relaxation in a fixed cell, 9 runs (cell with vacuum): from 24 s (40 atoms, 6 k-points, 7 steps) to 56 s (60 atoms, 9 k-points, 12 steps) on 16 vCPUs (AMD EPYC), summing to 5.4 min.", "r²SCAN single point, 14 runs: from 14 s (40 atoms, 12 k-points, cell with vacuum) to 1.9 min (60 atoms, 63 k-points, cell with vacuum) on 16 vCPUs (AMD EPYC), summing to 9.3 min.", "r²SCAN single point, 7 runs: from 13 s (20 atoms, 48 k-points) to 45 s (40 atoms, 4 k-points, cell with vacuum) on 4 vCPUs (AMD EPYC), summing to 3.3 min.", "r²SCAN single point with band energies, 4 runs (60 atoms, cell with vacuum): from 53 s (12 k-points, bands at 22 k-points) to 67 s (16 k-points, bands at 22 k-points) on 16 vCPUs (AMD EPYC), summing to 3.9 min.", "r²SCAN single point with band energies, 2 runs (20 atoms, bands at 1 k-point): 10 s (24 k-points) and 13 s (32 k-points) on 4 vCPUs (AMD EPYC).", "HSE06 single point with band energies (20 atoms, 32 k-points, bands at 2 k-points): 26 s on 16 vCPUs (AMD EPYC).", "HSE06 single point, 3 runs (40 atoms, cell with vacuum): from 32 s to 41 s (both of those: 4 k-points) on 16 vCPUs (AMD EPYC), summing to 1.9 min.", "Together these used 11 vCPU-hours.", "These runs were for 5 cuts of its faces together."]}}